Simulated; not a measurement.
{"material": "amorphous Sn₅₉Hf₂₉In₁₂ oxide", "family": "amorphous oxide semiconductors", "design": {"base": "Sn", "second": "In", "second_percent": 12, "third": "Hf", "third_percent": 29, "fourth": null, "fourth_percent": 0}, "nominal_atomic_percent": {"Hf": 9.86, "In": 4.08, "O": 65.99, "Sn": 20.07}, "method": "The learned potential PET-MAD-S 1.6 cooled 6 melts of about 100 atoms (starting temperature 3900 to 4500 K) at 86 to 99 K/ps, with its pressure corrected to DFT's, to 45% of their starting temperature, and then to 300 K in a few ps. r²SCAN+rVV10 then relaxed each glass's atoms and volume at 0 K. Springs kept the hot anions from pairing. So fast a quench leaves more disorder than a real glass has, and the composition may really crystallise or unmix. VASP then calculated the cells in r²SCAN+rVV10 at one k-point, without spin. A cell counts as relaxed if no force is over 0.15 eV/Å. A learned potential proposes how the ions follow a strain or a field, and directions in which it slides are pinned. That can leave one cell's modulus a fifth too high. The moduli are Voigt's averages, an upper bound. Neighbours are counted within 1.32 times the cation's usual distance to its three nearest anions, and their means are over the cations. The mean bond length averages each kind of bond's median. The formation energy is from the elements' crystals and molecules, whose runs had their own cutoff and k-meshes, with no correction. The electrons' responses are plain r²SCAN's. ε∞ is from our DFT code, by perturbation theory on a 3×3×3 mesh, with the cells as VASP had relaxed them. The ions' part of κ is VASP's, with Born charges from a finite field at one k-point. The spectrum is VASP's, of independent electrons on a 3×3×3 mesh, with the empty bands raised by HSE06's shift. Tauc's line is fitted where α is 30,000 to 200,000 per cm, and no gap is given where it ends well below the cells' lowest transitions. The index is at 633 nm, from our DFT code's ε∞, with that spectrum's dispersion.", "check_against_measurements": {"summary": "Against measurements on dense films and bulk glasses of oxides and oxynitrides, this method's mean error, and its root-mean-square error in a change, were: density 1% low and 5% (45 cases); Young's modulus 18% low and 21% (29 cases); index 1% high and 3% (34 cases); dielectric constant κ 3% low and 37% (76 cases); Tauc gap 13% low and 23% (31 cases, and 1 with no value). Over amorphous materials of all sorts, they were 1% high and 2% for 50 bond lengths, and 1% high and 13% for 53 coordination numbers. No formation energy or thermal conductivity was compared. Those cases had ε∞ from VASP's finite field at one k-point, so the index and κ with our DFT code's ε∞ haven't been compared with measurements.", "properties": {"density": {"bar": "met", "least_change_taken_as_resolved": "12%"}, "Young's modulus": {"bar": "missed, with an error in a change of 21% (23% among films), against a bar of 11% and 64% for predicting no change", "least_change_taken_as_resolved": "26%"}, "refractive index": {"bar": "missed, with an error in a change of 4.1% among films, against a bar of 3.5% and 19% for predicting no change", "least_change_taken_as_resolved": "7%"}, "dielectric constant κ": {"bar": "missed, with an error in a change of 37% (45% among films), against a bar of 15% and 90% for predicting no change", "least_change_taken_as_resolved": "57%"}, "mean bond length": {"bar": "missed, with an error in a change of 2.7% among films, against a bar of 2% and 22% for predicting no change", "least_change_taken_as_resolved": "4%"}, "mean coordination number": {"bar": "missed, with an error in a change of 13% (15% among films), against a bar of 10% and 69% for predicting no change", "least_change_taken_as_resolved": "17%"}}}, "density_g_per_cm3": {"mean": 7.456, "standard_error": 0.06, "cells": 6}, "youngs_modulus_gpa": {"mean": 138.215, "standard_error": 8.894, "cells": 4}, "refractive_index": {"mean": 2.119, "standard_error": 0.009, "cells": 4}, "static_dielectric_constant": {"mean": 16.621, "standard_error": 0.398, "cells": 4}, "tauc_gap_ev": {"mean": 2.925, "standard_error": 0.079, "cells": 4}, "mean_coordination": {"mean": 6.084, "standard_error": 0.044, "cells": 6}, "mean_bond_length_angstrom": {"mean": 2.096, "standard_error": 0.004, "cells": 6}, "formation_energy_ev_per_atom": {"mean": -2.32, "standard_error": 0.013, "cells": 6}, "reuss_lower_bound_on_youngs_modulus_gpa": 124.172, "neighbours": {"Hf": {"O": {"number": 6.695, "median_distance_angstrom": 2.128}}, "In": {"O": {"number": 5.833, "median_distance_angstrom": 2.162}}, "O": {"Hf": {"number": 1.003, "median_distance_angstrom": 2.128}, "In": {"number": 0.355, "median_distance_angstrom": 2.162}, "Sn": {"number": 1.777, "median_distance_angstrom": 2.065}}, "Sn": {"O": {"number": 5.833, "median_distance_angstrom": 2.065}}}, "spectrum": {"note": "Near and below the gap it includes the defect states that so fast a quench leaves.", "photon_energy_ev": [1.9, 2.4, 2.9, 3.4, 3.9, 4.4, 4.9, 5.4, 5.9], "epsilon_2": [0.0, 0.0, 0.017, 0.133, 0.397, 0.659, 1.028, 1.288, 1.755]}, "notes_on_the_results": {"remarks": ["Cell 4 gave no elastic constants. They came out unstable, which this method's noise can cause.", "Cell 6 gave no elastic constants. They came out unstable, which this method's noise can cause.", "HSE06's highest filled and lowest empty levels at Γ, which may be a defect's, lie 2.84, 2.94, 2.78, 2.76 eV apart in the cells. It puts the six levels on each side of the gap 1.11 eV further apart, on average, than r²SCAN does.", "Tauc's line is fitted to the cells' mean r²SCAN spectrum of independent electrons, raised by that much, where α is 30,000 to 200,000 cm⁻¹. α first reaches 10,000 cm⁻¹ at 3.40 eV and 100,000 cm⁻¹ at 4.85 eV.", "The cells' own indices are 2.139, 2.120, 2.121, 2.095, and those cells' mean density is 7.470 g/cm³."]}, "run_times": ["r²SCAN response to a field in our DFT code, 4 runs (100 atoms): 34 to 42 s each on one H100."]}